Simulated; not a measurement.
{"material": "amorphous Si₄₄Ge₁₉Te₃₇", "nominal_atomic_percent": {"Ge": 19.0, "Si": 44.0, "Te": 37.0}, "how_its_cells_were_made": "A learned potential (a NEP) cooled 6 melts of about 100 atoms (starting temperature 1200 K) at 0.7 K/ps, under 0.3 GPa, and another, PET-MAD, annealed them. VASP, in r²SCAN+rVV10 without spin, then relaxed each glass's atoms and volume at 0 K. The melts were cooled under a load, which was chosen to bring six trial glasses near their measured densities. So fast a quench leaves more disorder than a real glass has, and the composition may really crystallise or unmix.", "cell": "Number 1 of 6. One cell's values scatter about the glass's.", "atoms_in_the_cell": {"Ge": 19, "Si": 44, "Te": 37}, "structure": {"method": "A learned potential's quench, last relaxed in r²SCAN+rVV10 by our DFT code.", "cubic_cell_side_angstrom": 14.116, "positions_angstrom": {"Ge": [[12.58, 5.32, 12.22], [3.11, 8.09, 3.35], [0.56, 12.34, 11.27], [4.97, 5.15, 1.25], [13.0, 2.13, 10.15], [4.04, 7.41, 1.09], [5.3, 0.65, 6.1], [6.71, 12.76, 6.16], [11.65, 3.56, 0.22], [7.26, 4.56, 0.46], [9.48, 5.3, 6.69], [9.21, 13.86, 11.67], [8.84, 0.41, 9.18], [4.98, 1.13, 13.67], [5.41, 4.97, 3.7], [8.28, 13.85, 4.6], [6.37, 7.52, 10.59], [1.87, 10.71, 1.18], [0.28, 0.08, 9.53]], "Si": [[13.21, 13.5, 7.52], [7.12, 3.37, 4.21], [2.99, 0.58, 6.26], [2.88, 8.88, 10.18], [6.62, 7.06, 4.12], [3.65, 4.61, 5.28], [4.27, 10.94, 1.0], [4.18, 9.69, 4.87], [7.97, 10.32, 3.7], [12.86, 9.41, 13.13], [9.36, 5.84, 9.05], [13.29, 13.94, 1.56], [1.23, 10.5, 7.47], [5.67, 9.07, 0.88], [2.57, 2.54, 4.96], [5.87, 11.25, 4.41], [9.72, 1.32, 5.61], [2.12, 10.81, 5.36], [12.55, 11.64, 12.37], [8.53, 4.06, 2.48], [1.3, 13.02, 1.17], [9.3, 12.2, 3.12], [6.43, 1.17, 3.97], [2.29, 7.42, 13.59], [12.54, 3.63, 4.41], [7.42, 8.52, 2.32], [2.06, 1.15, 8.34], [9.85, 5.96, 2.99], [5.45, 2.3, 7.87], [4.84, 12.49, 2.65], [2.22, 10.56, 11.68], [8.83, 6.81, 4.94], [12.4, 13.93, 3.7], [1.88, 13.14, 4.95], [9.39, 7.53, 1.29], [1.1, 9.43, 13.46], [7.68, 2.46, 8.37], [11.83, 13.19, 13.98], [0.29, 2.5, 5.36], [4.32, 11.28, 12.74], [11.18, 1.79, 3.9], [13.97, 0.14, 5.39], [8.42, 3.19, 6.23], [2.79, 13.66, 2.87]], "Te": [[1.84, 13.97, 13.0], [11.48, 1.11, 12.43], [0.56, 3.7, 11.42], [1.4, 8.14, 8.3], [0.62, 3.29, 7.82], [4.02, 1.62, 9.84], [11.66, 8.79, 1.25], [13.83, 2.27, 1.3], [9.8, 1.99, 1.77], [12.89, 11.0, 7.79], [11.42, 11.71, 4.37], [3.21, 6.65, 11.37], [9.53, 12.24, 0.58], [2.99, 12.04, 8.29], [12.06, 5.2, 6.34], [7.31, 2.42, 13.09], [12.31, 5.39, 2.54], [5.87, 13.19, 12.13], [5.57, 8.1, 6.28], [6.44, 0.05, 1.64], [11.12, 0.99, 7.74], [8.86, 6.25, 13.29], [9.39, 9.22, 5.53], [12.63, 7.87, 11.2], [0.84, 9.57, 3.32], [1.09, 5.47, 0.5], [4.95, 4.78, 7.44], [7.58, 4.35, 10.06], [5.14, 9.57, 9.27], [6.37, 9.54, 12.59], [1.86, 6.3, 4.82], [3.29, 1.98, 2.62], [3.25, 3.93, 13.78], [8.76, 8.22, 9.45], [11.6, 4.88, 9.71], [7.86, 12.18, 8.41], [10.48, 11.56, 10.93]]}}, "density": {"method": "The volume that VASP's r²SCAN+rVV10 gave after the learned potential's quench.", "known_error": "It was about 4% under the measured density in 32 chalcogenide glasses and films.", "g_per_cm3": 4.33}, "thermal_conductivity": {"method": "Calculated by the harmonic theory of Allen and Feldman, in r²SCAN+rVV10 without spin, by our plane-wave PAW DFT code. That relaxed the cell's atoms again at its volume, to 0.003 eV/Å, and found its force constants by perturbation theory, at 300 eV and Γ. They were interpolated to 4×4×4 wavevectors, with the long-ranged forces of the Born charges. A mode's diffusivity sums its couplings to the others by the heat flux, and we gave that sum's delta function a Gaussian's standard deviation of 0.54 meV, which is four spacings of the lower half of the modes. The modes have Bose–Einstein statistics, and the structure is frozen at every temperature. Anharmonicity, the long free paths of sound waves, any electrons' heat and a film's interfaces are left out.", "known_error": "It usually reads low, and it failed its check on changes. For about 35 chalcogenide glasses and films at room temperature, it gave a median of about 0.75 of the measured value, and 0.6 to 1.15 for eight in ten. Most bulk selenides read about 0.7, as did Ge₂Sb₂Te₅, the best-measured film, while one laboratory's films and two Te-rich glasses mostly read high. It followed the changes among bulk Ge–Ga–Se glasses, but among like tellurides it did worse than assuming none. Other temperatures are unchecked, and many such glasses soften or crystallise below 600 K.", "at_300_k_w_per_m_k": 0.177, "along_x_y_and_z_at_300_k_w_per_m_k": [0.182, 0.186, 0.163], "by_temperature_w_per_m_k": {"100 K": 0.148, "150 K": 0.163, "200 K": 0.171, "250 K": 0.175, "300 K": 0.177, "400 K": 0.18, "500 K": 0.181, "600 K": 0.182}}, "dielectric_response": {"method": "Perturbation theory in r²SCAN+rVV10 by our DFT code, on one shifted k-point, with the ions' part from the harmonic modes at Γ. One soft mode can dominate that part in a cell.", "known_error": "These weren't checked against measurements, and defect levels in a quenched cell's gap can inflate them. In 99 chalcogenide cells the electronic constant was a median 6% above that of a method in VASP, and the static one 9%. In this cell, the program warned that the k-points may be too few for this response.", "electronic_dielectric_constant": 13.9, "static_dielectric_constant": 18.9, "mean_born_charges_e": {"Ge": 1.01, "Si": 0.68, "Te": -1.33}}, "run_times": ["r²SCAN+rVV10 relaxation, perturbation theory with a field and Allen–Feldman sums in our DFT code (100 atoms): 802 s on 16 vCPUs (AMD EPYC)."]}